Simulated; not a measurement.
{"fragment": "CH3CNCH2", "formula": "C3H5N", "face": "θ-CuAl₂(001)", "about": "Part of a network of reactions for the thermal atomic layer deposition of CuAl2 on itself. The slab was cut from the crystal at rev-vdW-DF2's lattice (a = 6.044, c = 4.870 Å), and is 7.1 Å thick, with its lowest 55% of atoms held and Al outermost. In rev-vdW-DF2 it had the lowest surface energy of 29 endings of 9 low-index faces that aren't polar, each in its smallest cell, at chemical potentials midway between those of the film's equilibria with its two neighbouring solids. In rev-vdW-DF2's tests of this slab with Cl, CO and an adatom, a finer k-mesh than the energies' moved an energy of adsorption by up to 0.07 eV (5.8%), a wider cell (where the site was the same) by 0.02 eV (1.8%), and more held layers by 0.10 eV (8.0%), where the percentages are of those energies' mean size. The film is taken to be this form of the crystal, though it may grow in another, or be amorphous.", "method": "Plane-wave PAW DFT. rev-vdW-DF2 made the structures and vibrations, from starts that learned potentials proposed, and r²SCAN+rVV10, optB88-vdW and RPBE are single points on those structures. optB88-vdW is close kin to rev-vdW-DF2, so their agreement shows little, and RPBE has no dispersion, so it binds large fragments too weakly. A star marks what is adsorbed. Each fragment is alone in its cell on a clean face, where a film that grows is crowded and rough. Energies are electronic, with no zero-point energy unless they say so. The slab is Al64Cu24, with its lowest 48 atoms held, in a cell of 1.46 nm² by 25 Å, with a dipole correction. Its k-mesh is 3×3 for structures and 3×3 for energies, which are extrapolated from a Gaussian smearing of 0.2 eV. Each energy had a search for lower electronic states. rev-vdW-DF2's also tested for a magnet, and the other methods have spin only where it found one. Free molecules and solids were relaxed in rev-vdW-DF2 too, in cells and meshes of their own, and each method has one cutoff for them and the slab. Atoms count as bonded within 1.22 times the sum of their covalent radii plus 0.1 Å, and hollows of different stacking aren't told apart. Wavenumbers are with the slab held still, so by the reduced mass the stretch of a bond to one of its atoms is too low, by up to about half where that atom is much the lighter.", "search": "The learned potential PET-MAD relaxed 112 starts, which were made by docking it at random sites. It then tried 64 changes to the lowest. Another learned potential relaxed 144 more starts. DFT relaxed 3 of the proposed structures.", "known_errors": ["Against 9 binding energies of H, O and small molecules on Ru, Rh and Ir, derived from measurements, the mean absolute error was 0.33 eV (29% of the mean size) in rev-vdW-DF2, 0.49 (43%) in r²SCAN+rVV10, 0.33 (29%) in optB88-vdW and 0.29 (25%) in RPBE. In rev-vdW-DF2, all of them were too strong. RPBE's error is mostly that of NH₃ and two alkanes, which it binds too weakly or not at all. In rev-vdW-DF2, 7 differences between them of over 0.2 eV (0.61 on average) were 25% off, and 100% had the right sign. So rev-vdW-DF2 missed our pass mark (0.2 eV and 25%, with differences under 50% off and 85% right in sign). Trends between faces are barely tested. No measured case had a halogen, a precursor or a large ligand, or was on Mo or a compound.", "A random 75 early fragments were searched again, about three times as hard and from another seed. In rev-vdW-DF2 that found a state over 0.1 eV lower (3% of a mean formation energy) in 6 of them, by at most 0.8 eV. The larger ones among them had had about 50 to 65 starts on PET-MAD, where later ones have 112."], "formation_energy_eV": {"reaction": "3 CH4(g) + NH3(g) → CH3CNCH2* + 5 H2(g)", "rev-vdW-DF2": 2.58, "r²SCAN+rVV10": 2.93, "optB88-vdW": 2.44, "RPBE": 3.71, "range": "1.27 eV, 44% of their mean size (0.49 eV without RPBE)", "signs": "agree"}, "in_rev-vdW-DF2": {"bonded": "N to 1 Al; C to 2 Al", "bonds_to_the_slab_Å": {"N4–Al(s)": [2.0], "C5–Al(s)": [2.07, 2.07]}, "own_bonds_Å": {"C1–H2": 1.09, "C1–H3": 1.09, "C1–N4": 1.3, "N4–C5": 1.42, "C5–C6": 1.52, "C6–H7": 1.11, "C6–H8": 1.1, "C6–H9": 1.11}, "bader_charge_e": -1.55, "bader_charges_e": {"C1": 0.55, "H2": 0.05, "H3": 0.04, "N4": -1.41, "C5": -0.77, "C6": 0.01, "H7": -0.01, "H8": -0.01, "H9": -0.01}, "work_function_eV": {"clean": 4.06, "with_it": 3.69}, "largest_move_of_a_slab_atom_Å": 0.22, "poses_and_their_eV_above_it_on_the_structures_mesh": [["N to 1 Al; C to 2 Al", 0.0], ["C to 1 Al; N to 1 Al; C to 2 Al", 0.21], ["C to 1 Al (×2); N to 1 Al", 0.36]], "structure_Å": "C1 0.00 0.00 2.99; H2 -0.45 0.45 3.88; H3 0.77 -0.77 3.10; N4 -0.35 0.35 1.79; C5 -1.33 1.33 1.47; C6 -1.99 1.99 2.66; H7 -2.53 1.27 3.30; H8 -2.74 2.74 2.33; H9 -1.27 2.53 3.30; Al(s) 0.48 -0.48 0.18; Al(s) -2.55 0.51 0.02; Al(s) -0.51 2.55 0.01"}, "run_times": ["a search for a fragment's poses with the learned potential PET-MAD (97 atoms): 547 s on 16 vCPUs (AMD EPYC).", "relaxations with a learned potential, and not DFT (97 atoms): 21 s on one shared H100.", "rev-vdW-DF2 relaxation of a slab, 4 runs (88 to 97 atoms): 45 to 163 s each on 16 vCPUs (AMD EPYC).", "rev-vdW-DF2 single point on a slab, with a search for lower electronic states, 3 runs (88 to 97 atoms): 29 to 306 s each on 16 vCPUs (AMD EPYC).", "r²SCAN+rVV10 single point on a slab, with a search for lower electronic states, 2 runs (88 to 97 atoms): 112 to 161 s each on 16 vCPUs (AMD EPYC).", "optB88-vdW single point on a slab, with a search for lower electronic states, 2 runs (88 to 97 atoms): 32 to 48 s each on 16 vCPUs (AMD EPYC).", "RPBE single point on a slab, with a search for lower electronic states, 2 runs (88 to 97 atoms): 34 to 52 s each on 16 vCPUs (AMD EPYC).", "rev-vdW-DF2 force constants of an adsorbate by finite differences in the DFT code, 2 runs (97 atoms): 725 to 1,113 s each on 16 vCPUs (AMD EPYC)."]}